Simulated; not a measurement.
{"formula": "C6H2K2N2O4", "space_group": "Pnma", "property": "band gap", "method": {"name": "HSE06, without phonons or spin–orbit coupling, but for the values that name the coupling", "program": "dft", "known_error": "In our tests on 150 semiconductors to which it gave 1 to 4 eV, HSE06 missed the measured gap by 0.3 eV on average, and was up to about 1 eV too narrow in ionic ones."}, "structure": {"cell": {"a": 6.587, "b": 18.138, "c": 6.279}, "sites": [["K", "8d", 0.0065, 0.0599, 0.2485], ["C", "4c", 0.2188, 0.25, 0.7754], ["C", "4c", 0.3076, 0.25, 0.1869], ["C", "8d", 0.2439, 0.1104, 0.77], ["C", "8d", 0.2531, 0.6845, 0.3855], ["O", "8d", 0.2441, 0.0534, 0.8847], ["O", "8d", 0.2458, 0.1133, 0.5711], ["N", "8d", 0.2103, 0.6844, 0.5939], ["H", "4c", 0.1819, 0.25, 0.6081], ["H", "4c", 0.3439, 0.25, 0.3556]], "relaxed_in": "r²SCAN+rVV10", "starting_structure": "a measured one from the Crystallography Open Database"}, "values": {"band_gap_eV": 3.83, "gap_type": "direct", "valence_top_at": "Γ", "conduction_bottom_at": "Γ", "least_direct_gap_eV": 3.83, "band_gap_with_spin_orbit_eV": 3.83}, "ground_state": {"method": "r²SCAN+rVV10", "program": "dft", "energy_above_hull_meV_per_atom": 158, "band_gap_eV": 2.61, "magnetic_order": "none"}, "notes_on_the_results": {"notes": ["Spin–orbit coupling doesn't change the gap in r²SCAN on this structure, and so is taken not to change HSE06's."]}, "run_times": {"this_property": ["HSE06 single point with band energies (64 atoms, 12 k-points, bands at 6 k-points): 30 s on 32 vCPUs (AMD EPYC).", "r²SCAN single point (64 atoms, 12 k-points): 22 s on 4 vCPUs (AMD EPYC).", "r²SCAN single point (64 atoms, 50 k-points): 13 s on 16 vCPUs (AMD EPYC).", "r²SCAN single point with band energies, 2 runs (64 atoms, 12 k-points): 9 s (bands at 4 k-points) and 20 s (bands at 36 k-points) on 16 vCPUs (AMD EPYC).", "r²SCAN+SOC single point with band energies (64 atoms, 12 k-points, with a search for the band edges over many further k-points): 31 s on 16 vCPUs (AMD EPYC).", "Together these used 37 vCPU-minutes.", "Of these, the runs added for a study of the band edges with spin–orbit coupling (methods run: r²SCAN, r²SCAN+SOC) used 21 vCPU-minutes.", "A calculation may also rest on runs that weren't added for it."]}}